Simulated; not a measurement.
{"formula": "AgGaSe2", "space_group": "I-42d", "property": "an insulator's quasiparticle gap, as photoemission measures it", "method": {"name": "G₀W₀, starting from the crystal as relaxed in r²SCAN", "program": "dft", "settings": {"start": "HSE06"}, "as_run": ["G₀W₀ from HSE06, by the DFT code, on the structure that r²SCAN relaxed in the DFT code, with the screening's full dependence on frequency and without spin–orbit coupling or phonons."], "by_quantity": ["band gap, least direct gap: G₀W₀ from HSE06"], "in_general": "One step of many-body perturbation theory corrects a starting functional's band edges for screened exchange and correlation. Excitons, phonons and spin–orbit coupling, which usually lower absorption edges, are left out. Started from r²SCAN it averaged 0.1 eV above 24 simple solids' measured gaps, and started from HSE06 0.3, scattering by 0.2. Those tests extrapolated the basis, where this calculation takes the DFT code's correction for it, and their errors needn't hold where compact d or f levels form a band edge. The DFT code calculates the quasiparticle levels. Our own scripts extrapolate them in k-points, apply the DFT code's correction for the incomplete basis, interpolate the corrections onto the crystal's denser bands, and for heavy atoms may estimate spin–orbit coupling from its effect in r²SCAN."}, "notes": ["G₀W₀ from HSE06, by the DFT code, on the structure that r²SCAN relaxed in the DFT code, with the screening's full dependence on frequency and without spin–orbit coupling or phonons."], "caution": "Some of these results are doubtful; see the notes after them.", "values": {"band_gap_by_G₀W₀_from_HSE06_in_eV": 1.89, "least_direct_gap_by_G₀W₀_from_HSE06_in_eV": 1.89, "excess_of_the_least_direct_gap_over_the_band_gap_by_G₀W₀_from_HSE06_in_eV": 0}, "structure": {"cell": {"a": 6.016, "c": 10.995}, "sites": [["Ag", "4a", 0, 0, 0], ["Ga", "4b", 0, 0, 0.5], ["Se", "8d", 0.2823, 0.25, 0.125]], "relaxed_in": "r²SCAN", "starting_structure": "a measured one from the Crystallography Open Database"}, "notes_on_the_results": {"notes": ["Band gap by G₀W₀: 1.89 eV, direct, at Γ.", "In HSE06, G₀W₀'s two edge states lie 1.40 eV apart. With bare exact exchange in place of HSE06's exchange and correlation they would lie 7.1 eV apart, so screening takes back 5.2 eV. The quasiparticles' weights Z are 0.78 at the top and 0.81 at the bottom.", "Convergence: 64 k-points, with the screening and the empty bands cut off at 100 eV, give an unconverged 1.67 eV between the final edge states. Extrapolating the mesh, from 32 and 64 points, changes that by +0.02 eV. The DFT code's own correction for the incomplete basis, taken from two further runs on that finer mesh, one without it and one with it and with the program's own choice of bands and screening cutoff, changes those states' separation by +0.20 eV. The numerical error is about ±0.25 eV, mostly from the basis. That error's share from the basis isn't measured for this crystal, but is taken as 40% of the correction, and at least 0.25 eV.", "The compact d levels of Ag converge very slowly with the basis in GW, so where they form a band edge, the gap rests on the DFT code's correction for that basis, and may be off by a few tenths of an eV. Spin–orbit coupling narrows r²SCAN's gap by 0.04 eV."], "on_the_method": {"caveats": ["The compact d levels of Ag converge very slowly with the basis in GW, so where they form a band edge, the gap rests on the DFT code's correction for that basis, and may be off by a few tenths of an eV.", "The numerical error is about ±0.25 eV, mostly from the basis. That error's share from the basis isn't measured for this crystal, but is taken as 40% of the correction, and at least 0.25 eV."], "uncertainty_of_the_calculation": {"band gap": "0.25 eV"}}}, "run_times": {"this_calculation": ["G₀W₀@HSE06 quasiparticle energies with their ground state, 2 runs (8 atoms, 516 bands, 100 eV screening cutoff): 6.3 min (32 k-points) and 9.1 min (4×4×4 k-mesh) on 16 vCPUs.", "G₀W₀@HSE06 quasiparticle energies without the basis correction, with their ground state (8 atoms, 4×4×4 k-mesh, 516 bands, 100 eV screening cutoff): 36 s on 16 vCPUs (Intel Xeon).", "G₀W₀@HSE06 quasiparticle energies with the basis correction, with their ground state (8 atoms, 4×4×4 k-mesh, 332 bands, 100 eV screening cutoff): 32 s on 16 vCPUs (Intel Xeon).", "r²SCAN single point with band energies, 2 runs (8 atoms, 5×5×5 k-mesh): 15 s (bands at 1 k-point) and 19 s (bands at 10 k-points) on 4 vCPUs (Intel Xeon).", "r²SCAN+SOC single point with band energies (8 atoms, 75 k-points, with a search for the band edges over many further k-points): 2.8 min on 16 vCPUs (Intel Xeon).", "Together these used 5.2 vCPU-hours."]}}